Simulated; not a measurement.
{"formula": "AsTe", "space_group": "Fm-3m", "property": "phonon spectrum", "method": {"name": "harmonic phonons by finite displacements in r²SCAN+rVV10", "program": "The DFT code for the forces and phonopy 4.13 for the interpolation, with our own scripts for the force constants and sums", "known_error": "In our tests on crystals that r²SCAN makes metals without moments, the entropy at 298 K was typically 2% from the measured one and at worst 13% too low (13 crystals), the highest optical frequency at Γ, without any longitudinal shift, typically 4% and at worst 14% (14), and the zone's boundary wasn't tested."}, "notes": ["The force constants are from frozen waves at 8 distinct wavevectors, on a superlattice that is at least 16 Å across.", "The electrons are smeared by 0.15 eV, which weakens any anomaly that comes from the Fermi surface.", "The sums over the modes are given whether or not the crystal survives to each temperature, and leave out anharmonicity, thermal expansion and the electrons' part.", "The k-points can move a metal's low modes far: in our tests a denser mesh raised one by half in one metal, and made a large imaginary one real in another.", "An instability that the Fermi surface causes between the calculated wavevectors could be missed, as could a weak one to a uniform strain.", "The Debye temperature is that of a Debye spectrum with the same mean frequency, and can lie far from the usual one, which rests on the sound waves.", "The values leave out spin–orbit coupling.", "The remaining notes are on the crystal's structure and ground state.", "A real form can lie above another if it is made at high pressure or temperature. DFT can also misrank two forms, as r²SCAN puts rutile above anatase, and hcp Co above bcc."], "caution": "Some of these results are doubtful; see the notes after them.", "values": {"has_imaginary_modes": false, "highest_frequency_cm-1": 162, "optical_frequencies_at_gamma_cm-1": [148, 148, 148], "frequencies_at_zone_boundary_cm-1": {"X": [36, 36, 69, 69, 83, 94], "L": [102, 102, 118, 118, 137, 162]}, "dispersion_cm-1": {"(ζ, 0, 0)": {"ζ = 0": [0, 0, 0, 148, 148, 148], "ζ = 1/4*": [11, 11, 66, 131, 131, 131], "ζ = 1/2": [42, 42, 101, 124, 124, 136], "ζ = 3/4*": [46, 46, 93, 94, 94, 119], "ζ = 1": [36, 36, 69, 69, 83, 94]}, "(ζ, ζ, 0)": {"ζ = 0": [0, 0, 0, 148, 148, 148], "ζ = 1/4*": [11, 58, 77, 90, 114, 139], "ζ = 1/2": [61, 96, 108, 118, 124, 150], "ζ = 3/4*": [61, 72, 88, 93, 95, 105], "ζ = 1": [36, 36, 69, 69, 83, 94]}, "(ζ, ζ, ζ)": {"ζ = 0": [0, 0, 0, 148, 148, 148], "ζ = 1/8*": [25, 25, 42, 122, 122, 145], "ζ = 1/4": [62, 62, 74, 74, 84, 146], "ζ = 3/8*": [82, 82, 102, 102, 122, 156], "ζ = 1/2": [102, 102, 118, 118, 137, 162]}}, "density_of_states": {"bin_width_cm-1": 10, "percent_of_modes": [0, 0, 1, 1, 4, 4, 6, 10, 14, 17, 13, 10, 6, 5, 6, 2, 0]}, "mean_frequency_cm-1": 96, "mean_frequency_by_element_cm-1": {"As": 103, "Te": 89}, "debye_temperature_of_the_mean_frequency_K": 184, "widest_gap_cm-1": 0, "zero_point_energy_meV_per_atom": 17.8, "vibrational_free_energy_meV_per_atom": {"50 K": 17, "100 K": 9, "200 K": -21, "298 K": -63, "600 K": -236, "1000 K": -526}, "vibrational_entropy_J_per_K_mol_atoms": {"50 K": 7.8, "100 K": 20.3, "200 K": 36.1, "298 K": 45.8, "600 K": 63.0, "1000 K": 75.7}, "isochoric_heat_capacity_J_per_K_mol_atoms": {"50 K": 13.9, "100 K": 21.2, "200 K": 23.9, "298 K": 24.5, "600 K": 24.8, "1000 K": 24.9}, "isochoric_specific_heat_at_298_K_J_per_g_K": 0.242, "mean_on_site_force_constant_N_per_m": {"As": 50, "Te": 65}, "rms_displacement_along_one_axis_at_298_K_Å": null, "rms_displacement_along_one_axis_at_0_K_Å": null}, "structure": {"cell": {"a": 5.875}, "sites": [["As", "4a", 0, 0, 0], ["Te", "4b", 0.5, 0.5, 0.5]], "relaxed_in": "r²SCAN+rVV10", "starting_structure": "a calculated one from the Materials Project"}, "ground_state": {"method": "r²SCAN+rVV10", "program": "dft", "energy_above_hull_meV_per_atom": 125, "magnetic_order": "none"}, "notes_on_the_results": {"notes": ["No mode is imaginary at the wavevectors that were calculated. Between them the interpolation dips to 15i cm⁻¹ in a few modes, which is probably its own error.", "The zone's boundary is listed only where a wave doubles the cell. The softest mode there has 91% of its kinetic energy on Te, and moves the atoms mostly across the wavevector. Te moves furthest.", "The spectrum has no gap wider than 6 cm⁻¹.", "The displacements are unsettled and may be far off, and the sums at 50 to 200 K are less sure than the rest, since they rest on the longest waves, which the interpolation makes too soft.", "The dispersion's lines are in the reciprocal axes of the conventional cell, and run from Γ up to the wave that doubles the primitive cell. A point with * is interpolated, which is least sure for the lowest branches, and can make a real mode imaginary. Here the interpolation may well make the lowest modes too soft.", "The remaining notes are on the crystal's structure and ground state.", "Another structure of this formula, one built by analogy with a form of SbTe, in space group P-3m1, whose strongest bonds, judged by their lengths, form layers, lies 88 meV per atom below the crystal."]}, "run_times": {"this_property": ["r²SCAN+rVV10 single point (2 atoms, 16×16×16 k-mesh): 9 s on 4 vCPUs (Intel Xeon).", "r²SCAN+rVV10 single point, 11 runs: from 13 s (2 atoms, 16×16×16 k-mesh) to 48 s (8 atoms, 1,024 k-points) on 16 vCPUs (AMD EPYC), summing to 5.5 min.", "phonopy, phonon spectrum and thermal properties from given force constants (2 atoms): 1 s on 4 vCPUs (Intel Xeon).", "phonopy, phonon density of states from given force constants (2 atoms): 2 s on 4 vCPUs (AMD EPYC).", "phonopy, phonon dispersion from given force constants (2 atoms): 2 s on 4 vCPUs (AMD EPYC).", "Together these used 90 vCPU-minutes."]}}